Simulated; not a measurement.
{"formula": "SrCdBiH", "space_group": "P4/nmm", "property": "elastic stiffness", "method": {"name": "r²SCAN, from the stresses under strains of about 1% with the atoms relaxed, at 0 K", "program": "dft", "known_error": "In our tests of r²SCAN on semiconductors and insulators without moments, the bulk modulus was typically 6% from the measured one (167 crystals), and the shear modulus 4%, mostly too high (57)."}, "notes": ["The constants are the independent ones, in Voigt's notation, with x along a and y in the plane of a and b.", "The first three moduli are a polycrystal's, as Hill's means of Reuss's and Voigt's bounds, and they give the sound speeds and the Debye temperature. The hydrostatic bulk modulus is a single crystal's, in the limit of zero pressure. The minimum conductivity is Cahill's estimate of what vibrations alone would carry in the same solid fully disordered, at high temperature, and isn't the crystal's.", "An elastically stable crystal can still have unstable vibrations.", "The values leave out spin–orbit coupling.", "The remaining notes are on the crystal's structure and ground state.", "The ground state's two gaps alone don't show whether spin–orbit coupling has inverted the bands.", "Without spin–orbit coupling, the gap in r²SCAN of a compound of Pb, Bi or Po can be far wider than the real one, as it is in PbTe and Bi₂Te₃.", "With spin–orbit coupling a gap in r²SCAN is usually too narrow, unless the bands are inverted, so it needn't be nearer the real one than the gap without."], "values": {"bulk_modulus_GPa": 36.3, "shear_modulus_GPa": 20.3, "young_modulus_GPa": 51.3, "poisson_ratio": 0.26, "elastically_stable": true, "elastic_constants_GPa": {"C11": 86.5, "C12": 15.6, "C13": 23.6, "C33": 42.3, "C44": 20.7, "C66": 15.3}, "density_g_per_cm3": 7.01, "hydrostatic_bulk_modulus_GPa": 34.7, "bulk_modulus_bounds_GPa": [34.7, 37.9], "shear_modulus_bounds_GPa": [19.1, 21.5], "universal_anisotropy_index": 0.72, "bulk_over_shear_modulus": 1.79, "young_moduli_along_x_y_z_GPa": [73.3, 73.3, 31.4], "linear_compressibilities_along_x_y_z_per_TPa": [5.83, 5.83, 17.1], "longitudinal_sound_speed_km_per_s": 3.01, "transverse_sound_speed_km_per_s": 1.7, "mean_sound_speed_km_per_s": 1.89, "debye_temperature_K": 195, "minimum_lattice_thermal_conductivity_W_per_m_K": 0.43}, "structure": {"origin_choice": 2, "cell": {"a": 4.575, "c": 9.288}, "sites": [["Sr", "2c", 0.25, 0.25, 0.3734], ["Cd", "2a", 0.75, 0.25, 0], ["Bi", "2c", 0.25, 0.25, 0.7904], ["H", "2b", 0.75, 0.25, 0.5]], "relaxed_in": "r²SCAN", "starting_structure": "a calculated one, made by putting other elements into a structure from the Materials Project or the Crystallography Open Database and relaxing it with the learned potential PET-OMat"}, "ground_state": {"method": "r²SCAN", "program": "dft", "energy_above_hull_meV_per_atom": 0, "magnetic_order": "none"}, "run_times": {"this_property": ["r²SCAN relaxation in a fixed cell for the elastic constants, 5 runs (8 atoms, 294 k-points): from 4 s (2 steps) to 19 s (4 steps) on 16 vCPUs, summing to 58 s."]}}